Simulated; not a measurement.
{"material": "amorphous Al₀.₈Nb₀.₂O₁.₇ on GaN", "family": "amorphous insulators on GaN and silicon carbide", "design": {"channel": "GaN", "host": "Al", "guest": "Nb", "share": 0.2, "nitrogen": 0}, "what": "one periodic stack of amorphous Al₀.₈Nb₀.₂O₁.₇ and GaN(0001), with two interfaces", "formula": "Al37Ga120Nb9H18N120O87", "method": "Quenched from the melt with the learned potential PET-MAD, and partly relaxed in r²SCAN with the channel's inner planes held. The barriers use this stack's line-up, HSE06 edges for the channel, and dielectric-dependent PBE0 edges for the vibrating glass. The channel is two mirrored halves, whose backs are capped with hydrogen and face each other across a gap.", "check_against_measurements": {"summary": "Barriers for holes were compared with 18 photoemission values from three groups, mostly of simple oxides on GaN. A change of insulator within one group's values was 0.63 eV off, against 1.03 eV for predicting no change, but among the metal oxides alone it was hardly better than predicting no change. Barriers for electrons failed the same check (1.6 eV off, no better than no change), and oxynitrides, the interface's own dipole and the other properties are unchecked.", "properties": {"barrier for holes": {"bar": "missed, with an error in a change of 0.63 eV, where 0.5 was allowed and predicting no change gives 1.03", "least_change_taken_as_resolved": "0.65 eV"}}, "failed": {"barrier for electrons": "an error in a change of 1.63 eV, against a bar of 0.50 and 1.60 for predicting no change"}}, "known_limit": "Against 12 measured cases on GaN and SiC, ten of this method's conduction edges were within about 0.8 eV, as often high as low. MgO's was about 3 eV too low, and that of an oxide of Al and Ti 1.5 eV too high. So a change in the barrier for electrons between insulators was no better than predicting none.", "caveats": ["By our own rule, a cell is partly crystallised if its cations' strongest Bragg peak is over half a perfect crystal's. Glassy ones have 0.15 to 0.4 of it, and some lie between.", "The hybrid's gaps of these glasses can miss those of real films by about 2 eV either way. Silica's is 9.9 eV against a measured 8.9 (Afanas'ev and Stesmans, 2000), and MgO's barriers on GaN are 2.3 eV for holes and 0.1 for electrons, against a measured 1.2 and 2.8 (Supardan and colleagues, 2019)."], "against_photoemission": "This very pair wasn't compared. In the check's Al₂O₃ on GaN, the insulator's conduction edge over the channel's valence edge is 0.13 eV above the median of 3 series of measurements (whose values span 0.8 eV), and the barrier for holes is within 0.1 eV of the median of 2 series of measurements (whose values span 0.8 eV). This design may miss by another amount.", "quench_ps": 13.8, "partly_crystallised": false, "strongest_bragg_peak_of_the_cations": 0.308, "barriers_ev": {"electrons": 1.863, "holes": 1.654}, "r2scan_gap_at_one_k_point_ev": 1.957, "largest_force_left_ev_angstrom": 0.073, "structure_from_learned_potential": {"lattice_angstrom": [[9.567, 5.524, 0.0], [-9.567, 5.524, 0.0], [0.0, 0.0, 45.348]], "sites_fractional": [["Ga", 0.9977, 0.4968, 0.6184], ["Ga", 0.1639, 0.8305, 0.6173], ["Ga", 0.9966, 0.0006, 0.6194], ["Ga", 0.1643, 0.3324, 0.6162], ["Ga", 0.339, 0.6609, 0.6205], ["Ga", 0.3237, 0.1582, 0.6184], ["Ga", 0.5039, 0.4995, 0.6186], ["Ga", 0.6682, 0.8357, 0.6195], ["Ga", 0.4948, 0.9995, 0.6208], ["Ga", 0.6643, 0.3298, 0.62], ["Ga", 0.8322, 0.6638, 0.6147], ["Ga", 0.8344, 0.1677, 0.6176], ["N", 0.17, 0.6631, 0.6058], ["N", 0.3306, 0.9961, 0.6041], ["N", 0.1625, 0.1649, 0.6035], ["N", 0.3364, 0.4964, 0.6041], ["N", 0.4988, 0.8339, 0.6065], ["N", 0.4957, 0.3276, 0.6062], ["N", 0.666, 0.6683, 0.604], ["N", 0.8306, 0.9992, 0.6041], ["N", 0.6628, 0.1637, 0.6057], ["N", 0.8297, 0.4929, 0.6034], ["N", 0.9989, 0.8348, 0.6042], ["N", 0.9989, 0.3342, 0.6034], ["Ga", 0.1676, 0.6658, 0.562], ["Ga", 0.3336, 0.9997, 0.5613], ["Ga", 0.166, 0.1661, 0.5611], ["Ga", 0.334, 0.4999, 0.5613], ["Ga", 0.4997, 0.8338, 0.5625], ["Ga", 0.4995, 0.3325, 0.5621], ["Ga", 0.666, 0.6673, 0.5611], ["Ga", 0.8331, 0.9996, 0.5614], ["Ga", 0.6657, 0.1662, 0.5621], ["Ga", 0.8328, 0.4979, 0.5609], ["Ga", 0.0005, 0.8348, 0.5611], ["Ga", 0.9997, 0.3335, 0.5608], ["N", 0.0, 0.5, 0.5473], ["N", 0.1667, 0.8333, 0.5473], ["N", 0.0, 0.0, 0.5473], ["N", 0.1667, 0.3333, 0.5473], ["N", 0.3333, 0.6667, 0.5473], ["N", 0.3333, 0.1667, 0.5473], ["N", 0.5, 0.5, 0.5473], ["N", 0.6667, 0.8333, 0.5473], ["N", 0.5, 0.0, 0.5473], ["N", 0.6667, 0.3333, 0.5473], ["N", 0.8333, 0.6667, 0.5473], ["N", 0.8333, 0.1667, 0.5473], ["Ga", 0.0, 0.5, 0.5042], ["Ga", 0.1667, 0.8333, 0.5042], ["Ga", 0.0, 0.0, 0.5042], ["Ga", 0.1667, 0.3333, 0.5042], ["Ga", 0.3333, 0.6667, 0.5042], ["Ga", 0.3333, 0.1667, 0.5042], ["Ga", 0.5, 0.5, 0.5042], ["Ga", 0.6667, 0.8333, 0.5042], ["Ga", 0.5, 0.0, 0.5042], ["Ga", 0.6667, 0.3333, 0.5042], ["Ga", 0.8333, 0.6667, 0.5042], ["Ga", 0.8333, 0.1667, 0.5042], ["N", 0.1667, 0.6667, 0.4901], ["N", 0.3333, 1.0, 0.4901], ["N", 0.1667, 0.1667, 0.4901], ["N", 0.3333, 0.5, 0.4901], ["N", 0.5, 0.8333, 0.4901], ["N", 0.5, 0.3333, 0.4901], ["N", 0.6667, 0.6667, 0.4901], ["N", 0.8333, 1.0, 0.4901], ["N", 0.6667, 0.1667, 0.4901], ["N", 0.8333, 0.5, 0.4901], ["N", 0.0, 0.8333, 0.4901], ["N", 1.0, 0.3333, 0.4901], ["Ga", 0.1667, 0.6667, 0.4469], ["Ga", 0.3333, 1.0, 0.4469], ["Ga", 0.1667, 0.1667, 0.4469], ["Ga", 0.3333, 0.5, 0.4469], ["Ga", 0.5, 0.8333, 0.4469], ["Ga", 0.5, 0.3333, 0.4469], ["Ga", 0.6667, 0.6667, 0.4469], ["Ga", 0.8333, 1.0, 0.4469], ["Ga", 0.6667, 0.1667, 0.4469], ["Ga", 0.8333, 0.5, 0.4469], ["Ga", 0.0, 0.8333, 0.4469], ["Ga", 1.0, 0.3333, 0.4469], ["N", 0.0, 0.5, 0.4328], ["N", 0.1667, 0.8333, 0.4328], ["N", 0.0, 0.0, 0.4328], ["N", 0.1667, 0.3333, 0.4328], ["N", 0.3333, 0.6667, 0.4328], ["N", 0.3333, 0.1667, 0.4328], ["N", 0.5, 0.5, 0.4328], ["N", 0.6667, 0.8333, 0.4328], ["N", 0.5, 0.0, 0.4328], ["N", 0.6667, 0.3333, 0.4328], ["N", 0.8333, 0.6667, 0.4328], ["N", 0.8333, 0.1667, 0.4328], ["Ga", 0.0, 0.5, 0.3896], ["Ga", 0.1667, 0.8333, 0.3896], ["Ga", 0.0, 0.0, 0.3896], ["Ga", 0.1667, 0.3333, 0.3896], ["Ga", 0.3333, 0.6667, 0.3896], ["Ga", 0.3333, 0.1667, 0.3896], ["Ga", 0.5, 0.5, 0.3896], ["Ga", 0.6667, 0.8333, 0.3896], ["Ga", 0.5, 0.0, 0.3896], ["Ga", 0.6667, 0.3333, 0.3896], ["Ga", 0.8333, 0.6667, 0.3896], ["Ga", 0.8333, 0.1667, 0.3896], ["N", 0.1667, 0.6667, 0.3755], ["N", 0.3333, 1.0, 0.3755], ["N", 0.1667, 0.1667, 0.3755], ["N", 0.3333, 0.5, 0.3755], ["N", 0.5, 0.8333, 0.3755], ["N", 0.5, 0.3333, 0.3755], ["N", 0.6667, 0.6667, 0.3755], ["N", 0.8333, 1.0, 0.3755], ["N", 0.6667, 0.1667, 0.3755], ["N", 0.8333, 0.5, 0.3755], ["N", 0.0, 0.8333, 0.3755], ["N", 1.0, 0.3333, 0.3755], ["H", 0.3333, 1.0, 0.353], ["H", 0.1667, 0.1667, 0.353], ["H", 0.3333, 0.5, 0.353], ["H", 0.5, 0.8333, 0.353], ["H", 0.6667, 0.6667, 0.353], ["H", 0.6667, 0.1667, 0.353], ["H", 0.8333, 0.5, 0.353], ["H", 0.0, 0.8333, 0.353], ["H", 1.0, 0.3333, 0.353], ["Ga", 0.0041, 0.499, 0.9972], ["Ga", 0.172, 0.8297, 0.0025], ["Ga", 0.0057, 0.9985, 0.0011], ["Ga", 0.1715, 0.3298, 0.9982], ["Ga", 0.3375, 0.6645, 0.9994], ["Ga", 0.3399, 0.1669, 0.998], ["Ga", 0.5053, 0.4997, 0.001], ["Ga", 0.6658, 0.8301, 0.0005], ["Ga", 0.5052, 0.0033, 0.0021], ["Ga", 0.6699, 0.334, 0.9986], ["Ga", 0.8411, 0.6723, 0.0006], ["Ga", 0.8366, 0.1636, 0.0003], ["N", 0.1693, 0.661, 0.0142], ["N", 0.3369, 0.0006, 0.0146], ["N", 0.1725, 0.166, 0.0139], ["N", 0.334, 0.4967, 0.014], ["N", 0.5012, 0.8328, 0.0149], ["N", 0.5035, 0.3325, 0.0141], ["N", 0.672, 0.6681, 0.0143], ["N", 0.8358, 0.9956, 0.0143], ["N", 0.6746, 0.1705, 0.0146], ["N", 0.8394, 0.5024, 0.0138], ["N", 0.0072, 0.8352, 0.0153], ["N", 0.0046, 0.3322, 0.0122], ["Ga", 0.1666, 0.6649, 0.057], ["Ga", 0.3339, 0.001, 0.0574], ["Ga", 0.1682, 0.1672, 0.0568], ["Ga", 0.3328, 0.4993, 0.0569], ["Ga", 0.4997, 0.8329, 0.0575], ["Ga", 0.5006, 0.3328, 0.0569], ["Ga", 0.6675, 0.6669, 0.0573], ["Ga", 0.8335, 0.9993, 0.0573], ["Ga", 0.6683, 0.1682, 0.0573], ["Ga", 0.8344, 0.5, 0.0565], ["Ga", 0.0006, 0.8335, 0.0578], ["Ga", 0.0011, 0.3339, 0.0562], ["N", 0.0, 0.5, 0.0714], ["N", 0.1667, 0.8333, 0.0714], ["N", 0.0, 0.0, 0.0714], ["N", 0.1667, 0.3333, 0.0714], ["N", 0.3333, 0.6667, 0.0714], ["N", 0.3333, 0.1667, 0.0714], ["N", 0.5, 0.5, 0.0714], ["N", 0.6667, 0.8333, 0.0714], ["N", 0.5, 0.0, 0.0714], ["N", 0.6667, 0.3333, 0.0714], ["N", 0.8333, 0.6667, 0.0714], ["N", 0.8333, 0.1667, 0.0714], ["Ga", 0.0, 0.5, 0.1145], ["Ga", 0.1667, 0.8333, 0.1145], ["Ga", 0.0, 0.0, 0.1145], ["Ga", 0.1667, 0.3333, 0.1145], ["Ga", 0.3333, 0.6667, 0.1145], ["Ga", 0.3333, 0.1667, 0.1145], ["Ga", 0.5, 0.5, 0.1145], ["Ga", 0.6667, 0.8333, 0.1145], ["Ga", 0.5, 0.0, 0.1145], ["Ga", 0.6667, 0.3333, 0.1145], ["Ga", 0.8333, 0.6667, 0.1145], ["Ga", 0.8333, 0.1667, 0.1145], ["N", 0.1667, 0.6667, 0.1287], ["N", 0.3333, 1.0, 0.1287], ["N", 0.1667, 0.1667, 0.1287], ["N", 0.3333, 0.5, 0.1287], ["N", 0.5, 0.8333, 0.1287], ["N", 0.5, 0.3333, 0.1287], ["N", 0.6667, 0.6667, 0.1287], ["N", 0.8333, 1.0, 0.1287], ["N", 0.6667, 0.1667, 0.1287], ["N", 0.8333, 0.5, 0.1287], ["N", 0.0, 0.8333, 0.1287], ["N", 1.0, 0.3333, 0.1287], ["Ga", 0.1667, 0.6667, 0.1718], ["Ga", 0.3333, 1.0, 0.1718], ["Ga", 0.1667, 0.1667, 0.1718], ["Ga", 0.3333, 0.5, 0.1718], ["Ga", 0.5, 0.8333, 0.1718], ["Ga", 0.5, 0.3333, 0.1718], ["Ga", 0.6667, 0.6667, 0.1718], ["Ga", 0.8333, 1.0, 0.1718], ["Ga", 0.6667, 0.1667, 0.1718], ["Ga", 0.8333, 0.5, 0.1718], ["Ga", 0.0, 0.8333, 0.1718], ["Ga", 1.0, 0.3333, 0.1718], ["N", 0.0, 0.5, 0.1859], ["N", 0.1667, 0.8333, 0.1859], ["N", 0.0, 0.0, 0.1859], ["N", 0.1667, 0.3333, 0.1859], ["N", 0.3333, 0.6667, 0.1859], ["N", 0.3333, 0.1667, 0.1859], ["N", 0.5, 0.5, 0.1859], ["N", 0.6667, 0.8333, 0.1859], ["N", 0.5, 0.0, 0.1859], ["N", 0.6667, 0.3333, 0.1859], ["N", 0.8333, 0.6667, 0.1859], ["N", 0.8333, 0.1667, 0.1859], ["Ga", 0.0, 0.5, 0.2291], ["Ga", 0.1667, 0.8333, 0.2291], ["Ga", 0.0, 0.0, 0.2291], ["Ga", 0.1667, 0.3333, 0.2291], ["Ga", 0.3333, 0.6667, 0.2291], ["Ga", 0.3333, 0.1667, 0.2291], ["Ga", 0.5, 0.5, 0.2291], ["Ga", 0.6667, 0.8333, 0.2291], ["Ga", 0.5, 0.0, 0.2291], ["Ga", 0.6667, 0.3333, 0.2291], ["Ga", 0.8333, 0.6667, 0.2291], ["Ga", 0.8333, 0.1667, 0.2291], ["N", 0.1667, 0.6667, 0.2432], ["N", 0.3333, 1.0, 0.2432], ["N", 0.1667, 0.1667, 0.2432], ["N", 0.3333, 0.5, 0.2432], ["N", 0.5, 0.8333, 0.2432], ["N", 0.5, 0.3333, 0.2432], ["N", 0.6667, 0.6667, 0.2432], ["N", 0.8333, 1.0, 0.2432], ["N", 0.6667, 0.1667, 0.2432], ["N", 0.8333, 0.5, 0.2432], ["N", 0.0, 0.8333, 0.2432], ["N", 1.0, 0.3333, 0.2432], ["H", 0.3333, 1.0, 0.2657], ["H", 0.1667, 0.1667, 0.2657], ["H", 0.3333, 0.5, 0.2657], ["H", 0.5, 0.8333, 0.2657], ["H", 0.6667, 0.6667, 0.2657], ["H", 0.6667, 0.1667, 0.2657], ["H", 0.8333, 0.5, 0.2657], ["H", 0.0, 0.8333, 0.2657], ["H", 1.0, 0.3333, 0.2657], ["O", 0.382, 0.6263, 0.6588], ["O", 0.597, 0.3302, 0.8598], ["Nb", 0.6395, 0.3241, 0.8982], ["Al", 0.7018, 0.0983, 0.8246], ["O", 0.0118, 0.4048, 0.804], ["O", 0.9018, 0.6433, 0.7053], ["O", 0.7847, 0.6625, 0.7582], ["O", 0.6843, 0.6638, 0.7023], ["Al", 0.6669, 0.7512, 0.8679], ["O", 0.0877, 0.7366, 0.7651], ["O", 0.9877, 0.8866, 0.7487], ["O", 0.273, 0.6951, 0.822], ["Al", 0.8082, 0.6858, 0.903], ["O", 0.363, 0.1722, 0.9578], ["Al", 0.5825, 0.3013, 0.8206], ["O", 0.781, 0.6758, 0.8633], ["O", 0.8484, 0.635, 0.6541], ["O", 0.5316, 0.0345, 0.9621], ["Nb", 0.013, 0.061, 0.7338], ["O", 0.7419, 0.2876, 0.8207], ["O", 0.391, 0.8808, 0.9208], ["O", 0.6331, 0.4639, 0.8011], ["O", 0.1497, 0.8176, 0.6584], ["O", 0.0839, 0.7889, 0.8541], ["O", 0.2219, 0.9771, 0.9178], ["Al", 0.842, 0.7573, 0.7241], ["O", 0.9945, 0.4989, 0.66], ["Al", 0.3897, 0.0436, 0.937], ["O", 0.6544, 0.9823, 0.9087], ["O", 0.9772, 0.1737, 0.7029], ["O", 0.3366, 0.9077, 0.8672], ["Al", 0.4998, 0.977, 0.8885], ["O", 0.5139, 0.1337, 0.907], ["O", 0.6304, 0.8269, 0.9595], ["O", 0.6406, 0.0598, 0.8608], ["O", 0.9835, 0.0319, 0.6591], ["O", 0.7903, 0.416, 0.765], ["O", 0.5082, 0.151, 0.7956], ["Al", 0.1312, 0.4274, 0.7383], ["Al", 0.9461, 0.7589, 0.78], ["O", 0.4646, 0.0229, 0.661], ["Al", 0.8687, 0.4393, 0.8015], ["O", 0.9533, 0.1127, 0.9065], ["O", 0.3895, 0.283, 0.8141], ["Al", 0.8424, 0.5219, 0.9495], ["O", 0.6939, 0.3692, 0.9595], ["Nb", 0.2428, 0.7744, 0.7444], ["O", 0.0204, 0.1382, 0.7695], ["Al", 0.9182, 0.7201, 0.8384], ["O", 0.2362, 0.2492, 0.9003], ["Al", 0.4658, 0.4506, 0.7975], ["Nb", 0.999, 0.4754, 0.8983], ["O", 0.3098, 0.1562, 0.7584], ["Al", 0.9974, 0.1381, 0.9432], ["O", 0.4096, 0.9043, 0.759], ["Al", 0.9334, 0.2228, 0.7856], ["O", 0.5302, 0.7061, 0.8446], ["O", 0.161, 0.2882, 0.9572], ["Al", 0.3327, 0.1195, 0.7954], ["Al", 0.6735, 0.4814, 0.7606], ["O", 0.2544, 0.1023, 0.6565], ["O", 0.7962, 0.9278, 0.8616], ["Al", 0.0052, 0.6612, 0.6731], ["O", 0.4424, 0.601, 0.7887], ["Al", 0.2444, 0.8424, 0.8337], ["Nb", 0.3508, 0.3615, 0.9299], ["Al", 0.4604, 0.7462, 0.8148], ["O", 0.8578, 0.0935, 0.8144], ["Al", 0.6575, 0.9936, 0.9466], ["O", 0.7511, 0.1493, 0.7733], ["O", 0.026, 0.5184, 0.8586], ["Al", 0.2528, 0.7389, 0.9389], ["Al", 0.5615, 0.05, 0.7734], ["O", 0.2377, 0.951, 0.8074], ["Al", 0.3956, 0.55, 0.7489], ["O", 0.6662, 0.0252, 0.6958], ["O", 0.6793, 0.8433, 0.6608], ["O", 0.3843, 0.53, 0.9158], ["O", 0.0156, 0.9959, 0.9594], ["O", 0.5189, 0.3794, 0.9145], ["O", 0.9933, 0.5092, 0.956], ["Al", 0.1393, 0.5115, 0.8313], ["O", 0.8144, 0.3095, 0.7042], ["O", 0.1777, 0.8263, 0.9616], ["Al", 0.798, 0.0718, 0.8835], ["O", 0.4963, 0.5199, 0.9616], ["O", 0.9678, 0.3295, 0.7517], ["Al", 0.7909, 0.2805, 0.7442], ["O", 0.6114, 0.3991, 0.7184], ["O", 0.9255, 0.2223, 0.8625], ["O", 0.6578, 0.7078, 0.9076], ["O", 0.8441, 0.9186, 0.7123], ["O", 0.1731, 0.1057, 0.7106], ["O", 0.2031, 0.4069, 0.8455], ["Al", 0.0648, 0.8815, 0.9412], ["Al", 0.9168, 0.9891, 0.8313], ["Nb", 0.615, 0.1558, 0.6941], ["O", 0.1532, 0.3291, 0.6571], ["O", 0.2523, 0.3727, 0.7445], ["O", 0.835, 0.1183, 0.9599], ["O", 0.8446, 0.1806, 0.6579], ["Al", 0.1624, 0.8441, 0.89], ["O", 0.3245, 0.338, 0.6914], ["Al", 0.1524, 0.1738, 0.6744], ["O", 0.5632, 0.533, 0.6591], ["Nb", 0.7004, 0.513, 0.6836], ["O", 0.8753, 0.6912, 0.96], ["O", 0.4303, 0.6039, 0.7106], ["Nb", 0.3802, 0.2689, 0.7256], ["Al", 0.5222, 0.6639, 0.9387], ["O", 0.6545, 0.3342, 0.6621], ["O", 0.34, 0.6684, 0.9588], ["O", 0.1057, 0.4023, 0.9041], ["O", 0.417, 0.1405, 0.7022], ["Al", 0.824, 0.0159, 0.68], ["O", 0.8113, 0.3131, 0.902], ["O", 0.5612, 0.935, 0.8051], ["Al", 0.9653, 0.3288, 0.6817], ["O", 0.1269, 0.4563, 0.7006], ["O", 0.9183, 0.8461, 0.8126], ["O", 0.9174, 0.6158, 0.8089], ["Al", 0.284, 0.478, 0.6837], ["O", 0.8085, 0.529, 0.9107], ["Nb", 0.1023, 0.2491, 0.8704], ["Al", 0.2952, 0.9832, 0.6782], ["O", 0.6025, 0.1565, 0.7363], ["O", 0.2523, 0.604, 0.7498], ["O", 0.2417, 0.8501, 0.7081], ["O", 0.9817, 0.8112, 0.9072], ["O", 0.4907, 0.4446, 0.7564], ["O", 0.0816, 0.1018, 0.8468], ["Al", 0.5547, 0.682, 0.68], ["O", 0.1325, 0.679, 0.9086]]}, "structure_after_r2scan": {"lattice_angstrom": [[9.567, 5.524, 0.0], [-9.567, 5.524, 0.0], [0.0, 0.0, 45.348]], "sites_fractional": [["Ga", 0.996, 0.4975, 0.6186], ["Ga", 0.1627, 0.8311, 0.6174], ["Ga", 0.9954, 0.0016, 0.6196], ["Ga", 0.1632, 0.3332, 0.6164], ["Ga", 0.3373, 0.6615, 0.6204], ["Ga", 0.3224, 0.1589, 0.6184], ["Ga", 0.5024, 0.5001, 0.6187], ["Ga", 0.6669, 0.8365, 0.6197], ["Ga", 0.4934, 0.0004, 0.6209], ["Ga", 0.6628, 0.3309, 0.6199], ["Ga", 0.8309, 0.6646, 0.6148], ["Ga", 0.8327, 0.1685, 0.6177], ["N", 0.1685, 0.6635, 0.6058], ["N", 0.3293, 0.9969, 0.6041], ["N", 0.1611, 0.1656, 0.6035], ["N", 0.3352, 0.4971, 0.6041], ["N", 0.4975, 0.8347, 0.6065], ["N", 0.4944, 0.3285, 0.606], ["N", 0.6648, 0.669, 0.6041], ["N", 0.8295, 0.0002, 0.6042], ["N", 0.6614, 0.1645, 0.6057], ["N", 0.8286, 0.4939, 0.6034], ["N", 0.9978, 0.8357, 0.6042], ["N", 0.9977, 0.3349, 0.6035], ["Ga", 0.1674, 0.6659, 0.5621], ["Ga", 0.3335, 0.9998, 0.5614], ["Ga", 0.1658, 0.1662, 0.5611], ["Ga", 0.3339, 0.4999, 0.5613], ["Ga", 0.4996, 0.834, 0.5625], ["Ga", 0.4993, 0.3326, 0.5621], ["Ga", 0.666, 0.6675, 0.5612], ["Ga", 0.833, 0.9998, 0.5616], ["Ga", 0.6655, 0.1662, 0.5621], ["Ga", 0.8327, 0.4981, 0.5609], ["Ga", 0.0003, 0.8349, 0.5612], ["Ga", 0.9996, 0.3337, 0.561], ["N", 0.0, 0.5, 0.5473], ["N", 0.1667, 0.8333, 0.5473], ["N", 0.0, 0.0, 0.5473], ["N", 0.1667, 0.3333, 0.5473], ["N", 0.3333, 0.6667, 0.5473], ["N", 0.3333, 0.1667, 0.5473], ["N", 0.5, 0.5, 0.5473], ["N", 0.6667, 0.8333, 0.5473], ["N", 0.5, 0.0, 0.5473], ["N", 0.6667, 0.3333, 0.5473], ["N", 0.8333, 0.6667, 0.5473], ["N", 0.8333, 0.1667, 0.5473], ["Ga", 0.0, 0.5, 0.5042], ["Ga", 0.1667, 0.8333, 0.5042], ["Ga", 0.0, 0.0, 0.5042], ["Ga", 0.1667, 0.3333, 0.5042], ["Ga", 0.3333, 0.6667, 0.5042], ["Ga", 0.3333, 0.1667, 0.5042], ["Ga", 0.5, 0.5, 0.5042], ["Ga", 0.6667, 0.8333, 0.5042], ["Ga", 0.5, 0.0, 0.5042], ["Ga", 0.6667, 0.3333, 0.5042], ["Ga", 0.8333, 0.6667, 0.5042], ["Ga", 0.8333, 0.1667, 0.5042], ["N", 0.1667, 0.6667, 0.4901], ["N", 0.3333, 1.0, 0.4901], ["N", 0.1667, 0.1667, 0.4901], ["N", 0.3333, 0.5, 0.4901], ["N", 0.5, 0.8333, 0.4901], ["N", 0.5, 0.3333, 0.4901], ["N", 0.6667, 0.6667, 0.4901], ["N", 0.8333, 1.0, 0.4901], ["N", 0.6667, 0.1667, 0.4901], ["N", 0.8333, 0.5, 0.4901], ["N", 0.0, 0.8333, 0.4901], ["N", 1.0, 0.3333, 0.4901], ["Ga", 0.1667, 0.6667, 0.4469], ["Ga", 0.3333, 1.0, 0.4469], ["Ga", 0.1667, 0.1667, 0.4469], ["Ga", 0.3333, 0.5, 0.4469], ["Ga", 0.5, 0.8333, 0.4469], ["Ga", 0.5, 0.3333, 0.4469], ["Ga", 0.6667, 0.6667, 0.4469], ["Ga", 0.8333, 1.0, 0.4469], ["Ga", 0.6667, 0.1667, 0.4469], ["Ga", 0.8333, 0.5, 0.4469], ["Ga", 0.0, 0.8333, 0.4469], ["Ga", 1.0, 0.3333, 0.4469], ["N", 0.0, 0.5, 0.4328], ["N", 0.1667, 0.8333, 0.4328], ["N", 0.0, 0.0, 0.4328], ["N", 0.1667, 0.3333, 0.4328], ["N", 0.3333, 0.6667, 0.4328], ["N", 0.3333, 0.1667, 0.4328], ["N", 0.5, 0.5, 0.4328], ["N", 0.6667, 0.8333, 0.4328], ["N", 0.5, 0.0, 0.4328], ["N", 0.6667, 0.3333, 0.4328], ["N", 0.8333, 0.6667, 0.4328], ["N", 0.8333, 0.1667, 0.4328], ["Ga", 0.0, 0.5, 0.3896], ["Ga", 0.1667, 0.8333, 0.3896], ["Ga", 0.0, 0.0, 0.3896], ["Ga", 0.1667, 0.3333, 0.3896], ["Ga", 0.3333, 0.6667, 0.3896], ["Ga", 0.3333, 0.1667, 0.3896], ["Ga", 0.5, 0.5, 0.3896], ["Ga", 0.6667, 0.8333, 0.3896], ["Ga", 0.5, 0.0, 0.3896], ["Ga", 0.6667, 0.3333, 0.3896], ["Ga", 0.8333, 0.6667, 0.3896], ["Ga", 0.8333, 0.1667, 0.3896], ["N", 0.1667, 0.6667, 0.3755], ["N", 0.3333, 1.0, 0.3755], ["N", 0.1667, 0.1667, 0.3755], ["N", 0.3333, 0.5, 0.3755], ["N", 0.5, 0.8333, 0.3755], ["N", 0.5, 0.3333, 0.3755], ["N", 0.6667, 0.6667, 0.3755], ["N", 0.8333, 1.0, 0.3755], ["N", 0.6667, 0.1667, 0.3755], ["N", 0.8333, 0.5, 0.3755], ["N", 0.0, 0.8333, 0.3755], ["N", 1.0, 0.3333, 0.3755], ["H", 0.3333, 1.0, 0.353], ["H", 0.1667, 0.1667, 0.353], ["H", 0.3333, 0.5, 0.353], ["H", 0.5, 0.8333, 0.353], ["H", 0.6667, 0.6667, 0.353], ["H", 0.6667, 0.1667, 0.353], ["H", 0.8333, 0.5, 0.353], ["H", 0.0, 0.8333, 0.353], ["H", 1.0, 0.3333, 0.353], ["Ga", 0.0023, 0.5006, 0.9972], ["Ga", 0.1709, 0.8317, 0.0025], ["Ga", 0.0045, 0.0004, 0.0012], ["Ga", 0.1701, 0.3314, 0.9985], ["Ga", 0.3362, 0.6666, 0.9994], ["Ga", 0.3387, 0.1689, 0.9981], ["Ga", 0.5038, 0.5014, 0.001], ["Ga", 0.6648, 0.8322, 0.0004], ["Ga", 0.5039, 0.0054, 0.0021], ["Ga", 0.6691, 0.3362, 0.9987], ["Ga", 0.8405, 0.6745, 0.0009], ["Ga", 0.8356, 0.1654, 0.0004], ["N", 0.1682, 0.6628, 0.014], ["N", 0.3361, 0.0026, 0.0146], ["N", 0.1715, 0.1675, 0.0139], ["N", 0.3329, 0.4987, 0.0139], ["N", 0.5003, 0.8347, 0.0148], ["N", 0.5026, 0.3345, 0.0141], ["N", 0.671, 0.6699, 0.0141], ["N", 0.8349, 0.9973, 0.0143], ["N", 0.6738, 0.1723, 0.0146], ["N", 0.8387, 0.5045, 0.0139], ["N", 0.0066, 0.8373, 0.0153], ["N", 0.0034, 0.3341, 0.0122], ["Ga", 0.1665, 0.665, 0.057], ["Ga", 0.3338, 0.0012, 0.0574], ["Ga", 0.1681, 0.1673, 0.0568], ["Ga", 0.3326, 0.4995, 0.0568], ["Ga", 0.4996, 0.8332, 0.0574], ["Ga", 0.5004, 0.3331, 0.0568], ["Ga", 0.6674, 0.6671, 0.0572], ["Ga", 0.8333, 0.9994, 0.0573], ["Ga", 0.6682, 0.1684, 0.0573], ["Ga", 0.8343, 0.5003, 0.0566], ["Ga", 0.0006, 0.8338, 0.0579], ["Ga", 0.0009, 0.3342, 0.0562], ["N", 0.0, 0.5, 0.0714], ["N", 0.1667, 0.8333, 0.0714], ["N", 0.0, 0.0, 0.0714], ["N", 0.1667, 0.3333, 0.0714], ["N", 0.3333, 0.6667, 0.0714], ["N", 0.3333, 0.1667, 0.0714], ["N", 0.5, 0.5, 0.0714], ["N", 0.6667, 0.8333, 0.0714], ["N", 0.5, 0.0, 0.0714], ["N", 0.6667, 0.3333, 0.0714], ["N", 0.8333, 0.6667, 0.0714], ["N", 0.8333, 0.1667, 0.0714], ["Ga", 0.0, 0.5, 0.1145], ["Ga", 0.1667, 0.8333, 0.1145], ["Ga", 0.0, 0.0, 0.1145], ["Ga", 0.1667, 0.3333, 0.1145], ["Ga", 0.3333, 0.6667, 0.1145], ["Ga", 0.3333, 0.1667, 0.1145], ["Ga", 0.5, 0.5, 0.1145], ["Ga", 0.6667, 0.8333, 0.1145], ["Ga", 0.5, 0.0, 0.1145], ["Ga", 0.6667, 0.3333, 0.1145], ["Ga", 0.8333, 0.6667, 0.1145], ["Ga", 0.8333, 0.1667, 0.1145], ["N", 0.1667, 0.6667, 0.1287], ["N", 0.3333, 1.0, 0.1287], ["N", 0.1667, 0.1667, 0.1287], ["N", 0.3333, 0.5, 0.1287], ["N", 0.5, 0.8333, 0.1287], ["N", 0.5, 0.3333, 0.1287], ["N", 0.6667, 0.6667, 0.1287], ["N", 0.8333, 1.0, 0.1287], ["N", 0.6667, 0.1667, 0.1287], ["N", 0.8333, 0.5, 0.1287], ["N", 0.0, 0.8333, 0.1287], ["N", 1.0, 0.3333, 0.1287], ["Ga", 0.1667, 0.6667, 0.1718], ["Ga", 0.3333, 1.0, 0.1718], ["Ga", 0.1667, 0.1667, 0.1718], ["Ga", 0.3333, 0.5, 0.1718], ["Ga", 0.5, 0.8333, 0.1718], ["Ga", 0.5, 0.3333, 0.1718], ["Ga", 0.6667, 0.6667, 0.1718], ["Ga", 0.8333, 1.0, 0.1718], ["Ga", 0.6667, 0.1667, 0.1718], ["Ga", 0.8333, 0.5, 0.1718], ["Ga", 0.0, 0.8333, 0.1718], ["Ga", 1.0, 0.3333, 0.1718], ["N", 0.0, 0.5, 0.1859], ["N", 0.1667, 0.8333, 0.1859], ["N", 0.0, 0.0, 0.1859], ["N", 0.1667, 0.3333, 0.1859], ["N", 0.3333, 0.6667, 0.1859], ["N", 0.3333, 0.1667, 0.1859], ["N", 0.5, 0.5, 0.1859], ["N", 0.6667, 0.8333, 0.1859], ["N", 0.5, 0.0, 0.1859], ["N", 0.6667, 0.3333, 0.1859], ["N", 0.8333, 0.6667, 0.1859], ["N", 0.8333, 0.1667, 0.1859], ["Ga", 0.0, 0.5, 0.2291], ["Ga", 0.1667, 0.8333, 0.2291], ["Ga", 0.0, 0.0, 0.2291], ["Ga", 0.1667, 0.3333, 0.2291], ["Ga", 0.3333, 0.6667, 0.2291], ["Ga", 0.3333, 0.1667, 0.2291], ["Ga", 0.5, 0.5, 0.2291], ["Ga", 0.6667, 0.8333, 0.2291], ["Ga", 0.5, 0.0, 0.2291], ["Ga", 0.6667, 0.3333, 0.2291], ["Ga", 0.8333, 0.6667, 0.2291], ["Ga", 0.8333, 0.1667, 0.2291], ["N", 0.1667, 0.6667, 0.2432], ["N", 0.3333, 1.0, 0.2432], ["N", 0.1667, 0.1667, 0.2432], ["N", 0.3333, 0.5, 0.2432], ["N", 0.5, 0.8333, 0.2432], ["N", 0.5, 0.3333, 0.2432], ["N", 0.6667, 0.6667, 0.2432], ["N", 0.8333, 1.0, 0.2432], ["N", 0.6667, 0.1667, 0.2432], ["N", 0.8333, 0.5, 0.2432], ["N", 0.0, 0.8333, 0.2432], ["N", 1.0, 0.3333, 0.2432], ["H", 0.3333, 1.0, 0.2657], ["H", 0.1667, 0.1667, 0.2657], ["H", 0.3333, 0.5, 0.2657], ["H", 0.5, 0.8333, 0.2657], ["H", 0.6667, 0.6667, 0.2657], ["H", 0.6667, 0.1667, 0.2657], ["H", 0.8333, 0.5, 0.2657], ["H", 0.0, 0.8333, 0.2657], ["H", 1.0, 0.3333, 0.2657], ["O", 0.3793, 0.6274, 0.6588], ["O", 0.591, 0.3346, 0.8596], ["Nb", 0.634, 0.3274, 0.8979], ["Al", 0.6967, 0.1027, 0.8247], ["O", 0.0078, 0.4081, 0.8041], ["O", 0.8989, 0.645, 0.7053], ["O", 0.781, 0.6664, 0.7581], ["O", 0.682, 0.6657, 0.7021], ["Al", 0.6614, 0.7545, 0.8679], ["O", 0.083, 0.741, 0.7652], ["O", 0.9844, 0.8905, 0.7486], ["O", 0.2678, 0.6985, 0.8221], ["Al", 0.8028, 0.6896, 0.9028], ["O", 0.3595, 0.175, 0.9578], ["Al", 0.5784, 0.3061, 0.8206], ["O", 0.7761, 0.6796, 0.8631], ["O", 0.8475, 0.6385, 0.6542], ["O", 0.529, 0.038, 0.962], ["Nb", 0.0101, 0.065, 0.734], ["O", 0.7376, 0.2924, 0.8209], ["O", 0.388, 0.8843, 0.9207], ["O", 0.6279, 0.4682, 0.8009], ["O", 0.148, 0.8193, 0.6584], ["O", 0.0799, 0.7934, 0.8541], ["O", 0.2169, 0.9788, 0.9179], ["Al", 0.8398, 0.7608, 0.7241], ["O", 0.9911, 0.5004, 0.6601], ["Al", 0.3853, 0.046, 0.937], ["O", 0.6511, 0.9875, 0.9089], ["O", 0.9715, 0.1748, 0.7031], ["O", 0.3325, 0.9108, 0.8673], ["Al", 0.4959, 0.9811, 0.8885], ["O", 0.5088, 0.1375, 0.9069], ["O", 0.6276, 0.8303, 0.9595], ["O", 0.6359, 0.0633, 0.8608], ["O", 0.9823, 0.035, 0.6592], ["O", 0.7864, 0.4197, 0.7652], ["O", 0.5038, 0.1564, 0.7955], ["Al", 0.1267, 0.4315, 0.7386], ["Al", 0.9413, 0.7624, 0.7802], ["O", 0.4626, 0.0244, 0.661], ["Al", 0.8654, 0.4434, 0.8018], ["O", 0.9502, 0.1165, 0.9064], ["O", 0.3831, 0.2872, 0.8137], ["Al", 0.839, 0.5256, 0.9494], ["O", 0.6908, 0.374, 0.9597], ["Nb", 0.2381, 0.7792, 0.7448], ["O", 0.0155, 0.141, 0.7698], ["Al", 0.9141, 0.7245, 0.8384], ["O", 0.2309, 0.2516, 0.9007], ["Al", 0.4605, 0.4545, 0.7974], ["Nb", 0.9939, 0.4792, 0.8982], ["O", 0.3058, 0.159, 0.7583], ["Al", 0.9952, 0.1403, 0.9431], ["O", 0.4054, 0.9101, 0.7587], ["Al", 0.9283, 0.2254, 0.7859], ["O", 0.5253, 0.711, 0.8446], ["O", 0.1576, 0.2905, 0.9574], ["Al", 0.3277, 0.1236, 0.7957], ["Al", 0.6704, 0.4855, 0.7609], ["O", 0.2534, 0.105, 0.6565], ["O", 0.7921, 0.9311, 0.8618], ["Al", 0.0032, 0.6634, 0.6732], ["O", 0.4377, 0.6045, 0.7884], ["Al", 0.2406, 0.8463, 0.8339], ["Nb", 0.3469, 0.3647, 0.93], ["Al", 0.4552, 0.7506, 0.8149], ["O", 0.8514, 0.0961, 0.8145], ["Al", 0.6553, 0.9976, 0.9467], ["O", 0.746, 0.1529, 0.7736], ["O", 0.0198, 0.5224, 0.8584], ["Al", 0.2502, 0.7424, 0.9387], ["Al", 0.5566, 0.054, 0.7737], ["O", 0.2347, 0.955, 0.8075], ["Al", 0.3917, 0.5535, 0.7488], ["O", 0.6629, 0.0268, 0.6964], ["O", 0.6772, 0.8458, 0.6609], ["O", 0.3788, 0.5324, 0.9158], ["O", 0.0131, 0.9983, 0.9594], ["O", 0.5168, 0.3852, 0.9148], ["O", 0.9893, 0.5121, 0.956], ["Al", 0.1342, 0.5145, 0.8317], ["O", 0.811, 0.3122, 0.7044], ["O", 0.176, 0.8293, 0.9616], ["Al", 0.7938, 0.075, 0.8836], ["O", 0.4917, 0.5232, 0.9616], ["O", 0.9632, 0.3316, 0.7517], ["Al", 0.7867, 0.2838, 0.7444], ["O", 0.6087, 0.4007, 0.7183], ["O", 0.9207, 0.2257, 0.8628], ["O", 0.6524, 0.7112, 0.9075], ["O", 0.842, 0.9211, 0.7122], ["O", 0.1704, 0.1095, 0.7106], ["O", 0.1986, 0.4117, 0.8462], ["Al", 0.0588, 0.8807, 0.9414], ["Al", 0.9121, 0.9933, 0.8315], ["Nb", 0.612, 0.1577, 0.6942], ["O", 0.1519, 0.3307, 0.6572], ["O", 0.2478, 0.3772, 0.7447], ["O", 0.8329, 0.1213, 0.9599], ["O", 0.8412, 0.1827, 0.658], ["Al", 0.1575, 0.8474, 0.8899], ["O", 0.3231, 0.3414, 0.6916], ["Al", 0.1518, 0.1764, 0.6745], ["O", 0.5608, 0.5346, 0.6591], ["Nb", 0.6986, 0.515, 0.6838], ["O", 0.8766, 0.6962, 0.9603], ["O", 0.4276, 0.6067, 0.7105], ["Nb", 0.3777, 0.2714, 0.7257], ["Al", 0.5152, 0.6672, 0.9388], ["O", 0.6535, 0.3377, 0.6618], ["O", 0.3389, 0.673, 0.9585], ["O", 0.0998, 0.4061, 0.9044], ["O", 0.4147, 0.1417, 0.7022], ["Al", 0.8219, 0.0187, 0.6804], ["O", 0.8051, 0.3172, 0.902], ["O", 0.5552, 0.9388, 0.8052], ["Al", 0.961, 0.33, 0.6821], ["O", 0.1231, 0.4567, 0.7007], ["O", 0.9137, 0.85, 0.8125], ["O", 0.9118, 0.6196, 0.8088], ["Al", 0.2812, 0.4802, 0.684], ["O", 0.8035, 0.5333, 0.9108], ["Nb", 0.0974, 0.2522, 0.8707], ["Al", 0.2935, 0.986, 0.6784], ["O", 0.5991, 0.1606, 0.7363], ["O", 0.2479, 0.609, 0.7492], ["O", 0.2363, 0.8538, 0.7083], ["O", 0.9765, 0.814, 0.9071], ["O", 0.4868, 0.4474, 0.7561], ["O", 0.0773, 0.1066, 0.8466], ["Al", 0.5523, 0.6835, 0.68], ["O", 0.1287, 0.6827, 0.9086]]}, "definitions": "The barrier for holes is the channel's valence edge less the insulator's, and that for electrons is the insulator's conduction edge less the channel's. By our own rule, the glass's valence edge passes over one filled level for every 20 anions, which in oxides usually puts it 0.2 to 0.7 eV under the highest, and with nitrogen can put it further. Its conduction edge passes over up to as many empty levels that are spread over fewer than ten atoms.", "run_times": ["r²SCAN and HSE06 on the channel's crystal (4 atoms): 11 s on 16 vCPUs (Intel Xeon).", "melt, quench and vibrations of the glass with PET-MAD, 6 runs (119 atoms): 934 to 1,156 s each on 4 vCPUs (Intel Xeon).", "r²SCAN relaxation of the glass in the DFT code, 6 runs (119 atoms): 106 to 622 s each on 16 vCPUs (AMD EPYC, Intel Xeon).", "levels of the glass in the DFT code, once with HSE06 and twice with dielectric-dependent PBE0, 6 runs (119 atoms): 239 to 442 s each on 16 vCPUs (AMD EPYC, Intel Xeon).", "melt and quench of the insulator on the channel with PET-MAD, 10 runs (301 atoms): 897 to 3,770 s each on 16 vCPUs (AMD EPYC, Intel Xeon).", "r²SCAN relaxation of the stack in the DFT code, 10 runs (391 atoms): 380 to 1,003 s each on 16 vCPUs (AMD EPYC, Intel Xeon)."]}